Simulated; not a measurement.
{"formula": "RbCl2F8", "space_group": "C2/m", "property": "electric field gradients and quadrupole couplings", "method": {"name": "r²SCAN", "program": "dft", "known_error": "In our tests on 74 crystals, none a known magnet or with a U, 83 quadrupole couplings lay typically 10% from the measured ones, but small ones can be far off, and in four salts with nearly degenerate d orbitals Fe's Mössbauer splittings were mostly 1.6 to 3 times too large."}, "notes": ["The gradients are for atoms at rest. Vzz is the tensor's principal value of largest size. A coupling is the size of eQVzz/h, for the isotope's tabulated quadrupole moment Q (Stone, IAEA, INDC(NDS)-0833, 2021). A site's number counts its element's sites in the structure's order.", "The gradients are those of the magnetic state, whose order, uneven filling of the orbitals or slight distortion can give a site a gradient or an asymmetry that the structure's symmetry forbids. Where it makes a site's atoms differ, the largest is given. An NQR line leaves out the hyperfine field of that order, which would split it.", "The remaining notes are on the crystal's structure and ground state.", "r²SCAN can choose the wrong magnetic order, or give one to a crystal that really has none."], "caution": "The crystal's structure or ground state is in some doubt; see the notes after the results.", "structure": {"cell": {"a": 12.028, "b": 6.176, "c": 4.728, "beta": 97.38}, "sites": [["Rb", "2a", 0, 0, 0], ["Cl", "4i", 0.3511, 0, 0.428], ["F", "4i", 0.262, 0, 0.1085], ["F", "4i", 0.4443, 0, 0.7561], ["F", "8j", 0.1397, 0.2124, 0.5783]], "relaxed_in": "r²SCAN", "starting_structure": "a calculated one from the Alexandria database"}, "values": {"sites": {"Rb": {"Vzz_1e21_V_per_m2": -1.75, "asymmetry": 0.18, "isotope": "87Rb", "quadrupole_coupling_size_MHz": 5.66, "highest_NQR_line_MHz": 2.84}, "Cl": {"Vzz_1e21_V_per_m2": -59.3, "asymmetry": 0.0, "Vzz_axis": "at 89° to its shortest bond (to F)", "isotope": "35Cl", "quadrupole_coupling_size_MHz": 117, "highest_NQR_line_MHz": 58.6}, "F1": {"Vzz_1e21_V_per_m2": 24.3, "asymmetry": 0.1}, "F2": {"Vzz_1e21_V_per_m2": 18.9, "asymmetry": 0.31}, "F3": {"Vzz_1e21_V_per_m2": 23.0, "asymmetry": 0.09}}}, "ground_state": {"method": "r²SCAN", "program": "dft", "energy_above_hull_meV_per_atom": 46, "magnetic_order": "ferromagnetic", "kind_of_order_is_decided_in_this_method": false}, "notes_on_the_results": {"notes": ["By Löwdin's projections, Cl's p orbital along the axis of Vzz holds 1.76 electrons, and the two across it 0.91 each on average. These counts move charge from anions to cations, so they compare only between sites with like neighbours, and to about 0.03 electron. In our tests such counts followed large changes of a gradient, but not always those of about 10%.", "The remaining notes are on the crystal's structure and ground state.", "The magnetic order is undecided, since a rougher run with opposed spins, which are slight within the atomic spheres, ended near or below parallel spins and wasn't followed up.", "In r²SCAN, a gap as narrow as this crystal's is often half the real one, or less."]}, "run_times": {"this_property": ["r²SCAN single point with electric field gradients (11 atoms, 216 k-points, spin-polarised): 13 s on 16 vCPUs (Intel Xeon).", "r²SCAN single point (11 atoms, 216 k-points, spin-polarised): 15 s on 16 vCPUs (Intel Xeon).", "Together these used 7.5 vCPU-minutes."]}}